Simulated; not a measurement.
{"material": "amorphous Sb₄₁Te₃₁Se₂₈", "nominal_atomic_percent": {"Sb": 41.0, "Se": 28.0, "Te": 31.0}, "how_its_cells_were_made": "A learned potential (a NEP) cooled 6 melts of about 100 atoms (starting temperature 1200 K) at 0.7 to 6.3 K/ps, under 0.3 GPa, and another, PET-MAD, annealed them. VASP, in r²SCAN+rVV10 without spin, then relaxed each glass's atoms and volume at 0 K. The melts were cooled under a load, which was chosen to bring six trial glasses near their measured densities. So fast a quench leaves more disorder than a real glass has, and the composition may really crystallise or unmix.", "cells": 6, "density": {"method": "The volume that VASP's r²SCAN+rVV10 gave after the learned potential's quench.", "known_error": "It was about 4% under the measured density in 32 chalcogenide glasses and films.", "g_per_cm3": 5.62}, "thermal_conductivity": {"method": "Calculated by the harmonic theory of Allen and Feldman, in r²SCAN+rVV10 without spin, by our plane-wave PAW DFT code. That relaxed each cell's atoms again at its volume, to 0.003 eV/Å, and found its force constants by perturbation theory, at 300 eV and Γ. They were interpolated to 4×4×4 wavevectors, with the long-ranged forces of the Born charges. Those forces are left out in cells 1 and 6, where the filled and empty levels at that k-point, which may be a defect's, lie within 0.5 eV, and the levels there are smeared by 0.05 eV. A mode's diffusivity sums its couplings to the others by the heat flux, and we gave that sum's delta function a Gaussian's standard deviation of 0.28 to 0.31 meV, which is four spacings of the lower half of the modes. The modes have Bose–Einstein statistics, and the structure is frozen at every temperature. Anharmonicity, the long free paths of sound waves, any electrons' heat and a film's interfaces are left out.", "known_error": "It usually reads low, and it failed its check on changes. For about 35 chalcogenide glasses and films at room temperature, it gave a median of about 0.75 of the measured value, and 0.6 to 1.15 for eight in ten. Most bulk selenides read about 0.7, as did Ge₂Sb₂Te₅, the best-measured film, while one laboratory's films and two Te-rich glasses mostly read high. It followed the changes among bulk Ge–Ga–Se glasses, but among like tellurides it did worse than assuming none. Other temperatures are unchecked, and many such glasses soften or crystallise below 600 K.", "numerical_tests": "In tests on about ten chalcogenide cells, another k-point moved the value at 300 K by up to 4%, and the recommended 500 eV by about 1% at most. Leaving out the Born charges' forces lowered it by 2 to 6%. VASP's force constants, with our own sum, gave 7% more in one cell. Twice the atoms moved GeSe₂'s by −1 ± 3%.", "cautions": ["Some of these results are doubtful; see the notes after them."], "at_300_k_w_per_m_k": 0.177, "its_standard_error_over_the_cells": 0.005, "by_cell_at_300_k_w_per_m_k": {"1": 0.176, "2": 0.157, "3": 0.19, "4": 0.19, "5": 0.168, "6": 0.18}, "thermal_diffusivity_at_300_k_mm2_per_s": 0.144, "by_temperature_w_per_m_k": {"100 K": 0.163, "150 K": 0.171, "200 K": 0.174, "250 K": 0.176, "300 K": 0.177, "400 K": 0.178, "500 K": 0.178, "600 K": 0.178}, "notes_on_the_results": {"cautions": ["In cell 4, some interpolated modes away from Γ are imaginary, and are left out."]}}, "minimum_thermal_conductivity": {"method": "Cahill and Pohl's formula, for comparison, with the speeds of sound from Voigt's averages of VASP's r²SCAN+rVV10 elastic constants. For those a learned potential proposed how the ions follow a strain.", "known_error": "It reads high. For about 35 chalcogenides, the value at 300 K was a median 1.3 times the measured one, and 1.1 to 2.1 for eight in ten. Such cells' Young's moduli average about 14% under the measured ones, so the speeds are probably a little low.", "longitudinal_and_transverse_speeds_km_per_s": [2.28, 1.24], "at_300_k_w_per_m_k": 0.25, "at_high_temperature_w_per_m_k": 0.26}, "thermodynamics": {"method": "Our harmonic sums over the same r²SCAN+rVV10 modes of our DFT code, at constant volume.", "known_error": "They weren't checked against measurements. They leave out anharmonicity, expansion, the glass transition and the configurational entropy.", "heat_capacity_j_per_g_k": {"100 K": 0.183, "150 K": 0.203, "200 K": 0.211, "250 K": 0.216, "300 K": 0.218, "400 K": 0.22, "500 K": 0.221, "600 K": 0.222}, "vibrational_entropy_at_300_k_j_per_k_and_mole_of_atoms": 48.2, "zero_point_energy_mev_per_atom": 18.8}, "vibrations": {"method": "Our sums over the same harmonic r²SCAN+rVV10 modes and Allen–Feldman diffusivities of our DFT code, with the cells pooled. A participation ratio is 1 where all atoms share a mode's energy equally.", "known_error": "They weren't checked against measurements. In four cells of various glasses, VASP's wavenumbers agreed within about 5 cm⁻¹ (root mean square). So small a cell describes the lowest band poorly, and overstates a localised mode's participation ratio.", "columns": ["per cent of the modes", "their mean diffusivity in mm²/s", "per cent of the conductivity at 300 K", "their mean participation ratio at Γ", "per cent of the infrared intensity at Γ, by the Born charges of cells 2, 3, 4 and 5"], "by_wavenumber_per_cm": {"0 to 20": [3.1, 0.534, 11.5, 0.42, 0.5], "20 to 40": [11.6, 0.293, 24.0, 0.5, 4.2], "40 to 60": [15.2, 0.206, 22.2, 0.51, 7.5], "60 to 80": [14.4, 0.151, 15.4, 0.46, 11.8], "80 to 100": [11.2, 0.114, 9.0, 0.37, 13.4], "100 to 120": [7.9, 0.081, 4.5, 0.24, 13.4], "120 to 140": [7.3, 0.074, 3.8, 0.22, 16.0], "140 to 160": [9.5, 0.072, 4.6, 0.25, 13.6], "160 to 180": [8.7, 0.057, 3.4, 0.22, 8.0], "180 to 200": [6.0, 0.03, 1.2, 0.12, 7.1], "200 to 220": [4.5, 0.015, 0.4, 0.08, 4.0], "220 to 240": [0.5, 0.002, 0.0, 0.03, 0.2], "240 to 260": [0.1, 0.0, 0.0, 0.02, 0.1]}}, "dielectric_response": {"method": "Perturbation theory in r²SCAN+rVV10 by our DFT code, on one shifted k-point, with the ions' part from the harmonic modes at Γ. One soft mode can dominate that part in a cell, so these are medians over cells 2, 3, 4 and 5.", "known_error": "These weren't checked against measurements, and defect levels in a quenched cell's gap can inflate them. In 99 chalcogenide cells the electronic constant was a median 6% above that of a method in VASP, and the static one 9%. In cells 2, 3, 4 and 5, the program warned that the k-points may be too few for this response.", "electronic_dielectric_constant": 16.3, "static_dielectric_constant": 44.6, "mean_born_charges_e": {"Sb": 3.47, "Se": -2.66, "Te": -2.22}}, "notes_on_the_results": {"remarks": ["3 of the 6 melts showed Bragg peaks at first, and ended amorphous only when cooled again, faster."]}, "run_times": ["r²SCAN+rVV10 relaxation, perturbation theory and Allen–Feldman sums in our DFT code, 2 runs (97 to 103 atoms): 1,036 to 3,325 s each on 16 vCPUs (AMD EPYC).", "r²SCAN+rVV10 relaxation, perturbation theory with a field and Allen–Feldman sums in our DFT code, 4 runs (97 to 103 atoms): 1,164 to 3,290 s each on 16 vCPUs (AMD EPYC)."]}